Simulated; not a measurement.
{"formula": "C18H22N2O4", "space_group": "P-1", "property": "electric field gradients and quadrupole couplings", "method": {"name": "r²SCAN+rVV10", "program": "dft", "known_error": "In our tests on 74 crystals, 83 quadrupole couplings of various elements lay typically 10% from the measured ones, and within 25% four times in five, though small ones can be far off."}, "notes": ["The gradients are for atoms at rest. Vzz is the tensor's principal value of largest size. A coupling is the size of eQVzz/h, for the isotope's tabulated quadrupole moment Q (Stone, IAEA, INDC(NDS)-0833, 2021). A site's number counts its element's sites in the structure's order.", "Our tests had no ²H, and no ¹⁴N in a molecule. Where water or a CH₃, NH₃ or NH₄ group turns, a measured coupling is an average, and can be far smaller.", "The remaining notes are on the crystal's structure and ground state.", "In a crystal of molecules, the gap in r²SCAN+rVV10 was typically 35 to 45% narrower than by G₀W₀ in our tests."], "structure": {"cell": {"a": 7.146, "b": 6.985, "c": 8.514, "alpha": 92.52, "beta": 92.26, "gamma": 114.43}, "sites": [["C", "2i", 0.0163, 0.2688, 0.0049], ["C", "2i", 0.0655, 0.5733, 0.4408], ["C", "2i", 0.0893, 0.1249, 0.281], ["C", "2i", 0.1409, 0.8641, 0.9102], ["C", "2i", 0.2214, 0.3339, 0.0615], ["C", "2i", 0.2558, 0.2579, 0.2031], ["C", "2i", 0.2932, 0.6518, 0.4868], ["C", "2i", 0.3915, 0.4765, 0.9676], ["C", "2i", 0.4341, 0.779, 0.3668], ["H", "2i", 0.0227, 0.6831, 0.1065], ["H", "2i", 0.0243, 0.7072, 0.4311], ["H", "2i", 0.032, 0.4914, 0.3235], ["H", "2i", 0.1149, 0.0641, 0.3907], ["H", "2i", 0.301, 0.9197, 0.9527], ["H", "2i", 0.2723, 0.0762, 0.675], ["H", "2i", 0.3327, 0.5192, 0.5095], ["H", "2i", 0.3333, 0.7504, 0.5976], ["H", "2i", 0.3658, 0.4049, 0.847], ["H", "2i", 0.3731, 0.6241, 0.9597], ["H", "2i", 0.4093, 0.2972, 0.254], ["O", "2i", 0.3702, 0.1718, 0.5923], ["O", "2i", 0.3763, 0.831, 0.2455], ["N", "2i", 0.1054, 0.9345, 0.7732]], "relaxed_in": "r²SCAN+rVV10", "starting_structure": "a measured one from the Crystallography Open Database"}, "values": {"sites": {"C1": {"Vzz_1e21_V_per_m2": 2.9, "asymmetry": 0.06}, "C2": {"Vzz_1e21_V_per_m2": -0.53, "asymmetry": 0.66}, "C3": {"Vzz_1e21_V_per_m2": 3.13, "asymmetry": 0.69}, "C4": {"Vzz_1e21_V_per_m2": 3.03, "asymmetry": 0.76}, "C5": {"Vzz_1e21_V_per_m2": 3.9, "asymmetry": 0.2}, "C6": {"Vzz_1e21_V_per_m2": 2.69, "asymmetry": 0.06}, "C7": {"Vzz_1e21_V_per_m2": 0.53, "asymmetry": 0.42}, "C8": {"Vzz_1e21_V_per_m2": 0.64, "asymmetry": 0.72}, "C9": {"Vzz_1e21_V_per_m2": 3.94, "asymmetry": 0.79}, "H1": {"Vzz_1e21_V_per_m2": 2.82, "asymmetry": 0.05, "isotope": "2H", "quadrupole_coupling_size_MHz": 0.195, "highest_NQR_line_MHz": 0.149}, "H2": {"Vzz_1e21_V_per_m2": 2.75, "asymmetry": 0.02, "isotope": "2H", "quadrupole_coupling_size_MHz": 0.19, "highest_NQR_line_MHz": 0.144}, "H3": {"Vzz_1e21_V_per_m2": 2.74, "asymmetry": 0.02, "isotope": "2H", "quadrupole_coupling_size_MHz": 0.189, "highest_NQR_line_MHz": 0.143}, "H4": {"Vzz_1e21_V_per_m2": 2.82, "asymmetry": 0.07, "isotope": "2H", "quadrupole_coupling_size_MHz": 0.195, "highest_NQR_line_MHz": 0.15}, "H5": {"Vzz_1e21_V_per_m2": 2.8, "asymmetry": 0.05, "isotope": "2H", "quadrupole_coupling_size_MHz": 0.193, "highest_NQR_line_MHz": 0.147}, "H6": {"Vzz_1e21_V_per_m2": 1.19, "asymmetry": 0.26, "isotope": "2H", "quadrupole_coupling_size_MHz": 0.082, "highest_NQR_line_MHz": 0.067}, "H7": {"Vzz_1e21_V_per_m2": 2.65, "asymmetry": 0.04, "isotope": "2H", "quadrupole_coupling_size_MHz": 0.183, "highest_NQR_line_MHz": 0.139}, "H8": {"Vzz_1e21_V_per_m2": 2.7, "asymmetry": 0.03, "isotope": "2H", "quadrupole_coupling_size_MHz": 0.186, "highest_NQR_line_MHz": 0.141}, "H9": {"Vzz_1e21_V_per_m2": 2.68, "asymmetry": 0.04, "isotope": "2H", "quadrupole_coupling_size_MHz": 0.185, "highest_NQR_line_MHz": 0.141}, "H10": {"Vzz_1e21_V_per_m2": 2.7, "asymmetry": 0.04, "isotope": "2H", "quadrupole_coupling_size_MHz": 0.187, "highest_NQR_line_MHz": 0.142}, "H11": {"Vzz_1e21_V_per_m2": 2.92, "asymmetry": 0.07, "isotope": "2H", "quadrupole_coupling_size_MHz": 0.202, "highest_NQR_line_MHz": 0.155}, "O1": {"Vzz_1e21_V_per_m2": 11.7, "asymmetry": 0.06, "isotope": "17O", "quadrupole_coupling_size_MHz": 7.24, "highest_NQR_line_MHz": 2.17}, "O2": {"Vzz_1e21_V_per_m2": -14.8, "asymmetry": 0.05, "isotope": "17O", "quadrupole_coupling_size_MHz": 9.16, "highest_NQR_line_MHz": 2.75}, "N": {"Vzz_1e21_V_per_m2": -7.4, "asymmetry": 0.16, "Vzz_axis": "at 59° to its shortest bond (to C)", "isotope": "14N", "quadrupole_coupling_size_MHz": 3.66, "highest_NQR_line_MHz": 2.89}}}, "ground_state": {"method": "r²SCAN+rVV10", "program": "dft", "energy_above_hull_meV_per_atom": 138, "magnetic_order": "none"}, "notes_on_the_results": {"notes": ["By Löwdin's projections, N's p orbital along the axis of Vzz holds 1.52 electrons, and the two across it 1.19 each on average. These counts move charge from anions to cations, so they compare only between sites with like neighbours, and to about 0.03 electron. In our tests such counts followed large changes of a gradient, but not always those of about 10%.", "The remaining notes are on the crystal's structure and ground state.", "Its volume ends 8% smaller than in the measured structure from which it began. The calculation leaves out thermal and zero-point expansion."]}, "run_times": {"this_property": ["r²SCAN+rVV10 single point with electric field gradients (46 atoms, 120 k-points): 17 s on 16 vCPUs (AMD EPYC).", "r²SCAN+rVV10 single point (46 atoms, 120 k-points): 31 s on 16 vCPUs (AMD EPYC).", "Together these used 13 vCPU-minutes."]}}